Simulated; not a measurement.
{"series": "F at the N vacancy of amorphous Si₃N₄ in a stack of Si₃N₄ on the polar faces of GaN, by its depth at interface 1, the Ga face, (0001), of GaN under Si₃N₄", "what_changes": "its depth, and with it the local bonds and strain, which differ from site to site", "about": "These values are gathered from the members' own records, and the series may have further members that aren't given here. A pair of members is compared in the methods that have both. The methods disagree on it if two put it in opposite orders, each by more than any stated margin, and it's otherwise too close to tell if one is within that margin. Signs are counted likewise. A percentage is null where the mean size is within the margin. Agreement between methods doesn't show that they're right.", "quantities": [{"quantity": "the binding energy against the free atoms or radicals, in eV, with the Fermi level at mid-gap in GaN", "methods_and_checks": ["Plane-wave PAW DFT, with waves that fade out about a cutoff of 510 eV and end at 561, the one k-point (¼, ¼, ¼) and 0.01 eV of Gaussian smearing. The meta-GGA r²SCAN and the screened hybrid HSE06 each relaxed all the atoms, at a fixed lattice. The learned potential PET-MAD proposed the forms. Each defect is in its lowest held charge, and a group such as OH is whole unless a note says otherwise. A layer's band edges are calculated apart, in the same functional on a k-mesh, and lined up by the potential at its inner atoms. They are the bulk material's, and lack a thin layer's confinement, though a monolayer's are those of the lone sheet. A crystal's have r²SCAN's shift from spin–orbit coupling, which nothing else has, and a glass's lie in the tails of its bands. Against 10 measured activation energies of H₂'s reaction with dangling bonds and of the H's loss, with zero-point terms, HSE06 was 0.35 eV off on average (16% of their size). That missed our marks, but beat predicting no change between like cases. The others' mean misses were: HISS 0.36 eV (17%), r²SCAN 0.39 eV (18%). At the Si and Ge of a channel, its barriers counted from H₂ in the gas were on average 0.33 eV too low (21%), and its energies to free an H atom 0.48 eV too high (18%). Some of the measured barriers count from H₂ dissolved in the oxide, which could move that first error by 0.1 eV (6%) either way. Those are all in Si, SiGe, SiC or SiO₂, and no other material's, passivant's or step's energy was checked. r²SCAN's anharmonic X–H stretches were on average 2.6% from 12 measured ones, some of them on free surfaces. That failed our check, as it did no better between like cases than predicting no change. Against 10 measured levels of dangling bonds at Si and SiC under SiO₂, HSE06 was 0.58 eV off on average (28% of the gap). That failed our check, as it did no better between like cases than predicting no change. On Si its +1/0 levels were on average 0.31 eV too low (28%), and its 0/−1 levels 0.13 eV too high (12%). On SiC those of a C adatom over a second-layer C, which may not be the measured centre, were 2.01 eV too high (62%). On the hollow site, which was tried afterwards, its +1/0 level was 0.43 eV too low (13%), and its 0/−1 level 0.92 eV too high (28%). Against 46 measured levels of main-group defects in bulk crystals, placed in the middle of such stacks' channels, HSE06 gave a value for 43, and was 0.13 eV off on average (7% of the gap). That missed our marks, but beat predicting no change between like cases. Against 24 measured levels of transition metals placed likewise, HSE06 was 0.18 eV off on average (13% of the gap). That passed our check. Against 9 measured levels in insulators, which are less surely assigned, HSE06 gave a value for 7, and was 0.54 eV off on average (8% of the insulator's calculated gap), mostly too low. That missed our marks, but beat predicting no change between like cases. Against 36 measured valence offsets at insulators, HSE06 was 0.73 eV off on average (36% of their size), mostly too low. That missed our marks, but beat predicting no change between like cases. HSE06's isotropic hyperfine couplings were a median of 22% from 9 measured ones. That missed our marks, but beat predicting no change between like cases. For Si₃N₄ on the polar faces of GaN, the HSE06 barrier for holes from amorphous Si₃N₄ into GaN, at its (0001) face, is 0.10 eV (23%) over the median of 4 laboratories' measurements, which span 1.6 eV. For Si₃N₄ on the polar faces of GaN, the HSE06 barrier for holes from GaN into amorphous Si₃N₄, at its (000-1) face, is 0.51 eV (11% of the latter layer's calculated gap) under the median of 2 laboratories' measurements. At the nitride's K centre (a dangling bond on Si with three N behind it), HSE06 had the neutral's spin on that Si, as measured, at 6 of 6 sites, and the measured negative U at 2 of 6 sites (with no value at 1). The mean of its two levels was 1.22 eV too low (27% of the gap). This is no independent check. "], "members": [{"member": "at a depth of 1.2 Å (N253, which was bonded to two Si and one Ga)", "note": "At mid-gap HSE06 has the charge +1 when bare, and +2 with the passivant.", "HSE06": 5.5, "HISS": 5.72, "r²SCAN": 5.52}, {"member": "at a depth of 1.5 Å (N240, which was bonded to two Si and one Ga)", "note": "At mid-gap HSE06 has the charge +1 when bare, and 0 with the passivant. Bare: In charge 0 the atoms ended in different forms in HSE06 and r²SCAN, so part of their difference is one of structure. Bare: In HSE06's charge +1, 0 and −1 one of the stack's own H atoms has left its bond (N153–H154), which makes another defect. Its energy and levels include that reaction. With the passivant: In HSE06's charge +2 and +1 one of the stack's own H atoms has left its bond (N153–H154), which makes another defect. Its energy and levels include that reaction.", "HSE06": 4.77, "HISS": 4.96, "r²SCAN": 5.18}, {"member": "at a depth of 3.4 Å (N262, which was bonded to three Si)", "note": "At mid-gap HSE06 has the charge +1 when bare, and +2 with the passivant.", "HSE06": 5.22, "HISS": 5.56, "r²SCAN": 5.27}, {"member": "at a depth of 5.1 Å (N267, which was bonded to three Si)", "note": "At mid-gap HSE06 has the charge +1 when bare, and 0 with the passivant. Bare: In HSE06 these atoms have left their sites in the clean stack, by up to 2.0 Å: in charge +3, +2, +1 and −1, Si213; in charge 0, Si205 and Si213. The energies and levels of such a charge include that rearrangement. Bare: In HSE06's charge +3 the defect's rebonding has left Si227 short of a bond, about 4 Å away and 4.2 Å into the amorphous Si₃N₄ from interface 2, the N face, (000-1), of GaN under Si₃N₄. A carrier on such an atom counts as staying at the defect, but the place given and the model of the images don't follow it there. With the passivant: In HSE06 these atoms have left their sites in the clean stack, by up to 5.8 Å: in charge +2, F293 and Si205; in charge +1, Si213; in charge 0 and −1, F293 and Si213; in charge −2, F293, Si205 and Si213. The energies and levels of such a charge include that rearrangement. With the passivant: In HSE06's charge +2, +1, 0, −1 and −2 the stack has rebonded well beyond the defect, and an atom over 5 Å away has moved by over 1 Å. Its energy and levels include that rearrangement. With the passivant: In HSE06's charge −1 and −2 the F has bonded to Si216, 5.8 Å from the vacant site, and the vacancy keeps its own dangling bond on Si213. Those charges' energies and levels are those of the open vacancy with a fluoride beside it.", "HSE06": 4.92, "HISS": 5.21, "r²SCAN": 5.24}], "agreement": {"margin": 0.05, "all methods": {"on_each_member's_sign": {"agree": 4, "disagree": 0}, "on_each_pair's_order": {"agree": 5, "disagree": 0, "too_close_to_tell": 1}}, "HISS against HSE06": {"on_each_member's_sign": {"agree": 4, "disagree": 0}, "on_each_pair's_order": {"agree": 6, "disagree": 0}, "mean_difference": 0.26, "mean_absolute_difference_as_percent_of_the_mean_size": 5.1, "mean_absolute_difference_in_changes_between_members_as_percent_of_their_mean_size": 20.9}, "r²SCAN against HSE06": {"on_each_member's_sign": {"agree": 4, "disagree": 0}, "on_each_pair's_order": {"agree": 5, "disagree": 0, "too_close_to_tell": 1}, "mean_difference": 0.2, "mean_absolute_difference_as_percent_of_the_mean_size": 3.9, "mean_absolute_difference_in_changes_between_members_as_percent_of_their_mean_size": 57.8}}}, {"quantity": "the energy that passivation takes up, in eV, with atoms exchanged with their elements and the Fermi level at mid-gap in GaN", "methods_and_checks": ["Plane-wave PAW DFT, with waves that fade out about a cutoff of 510 eV and end at 561, the one k-point (¼, ¼, ¼) and 0.01 eV of Gaussian smearing. The meta-GGA r²SCAN and the screened hybrid HSE06 each relaxed all the atoms, at a fixed lattice. The learned potential PET-MAD proposed the forms. Each defect is in its lowest held charge, and a group such as OH is whole unless a note says otherwise. A layer's band edges are calculated apart, in the same functional on a k-mesh, and lined up by the potential at its inner atoms. They are the bulk material's, and lack a thin layer's confinement, though a monolayer's are those of the lone sheet. A crystal's have r²SCAN's shift from spin–orbit coupling, which nothing else has, and a glass's lie in the tails of its bands. Against 10 measured activation energies of H₂'s reaction with dangling bonds and of the H's loss, with zero-point terms, HSE06 was 0.35 eV off on average (16% of their size). That missed our marks, but beat predicting no change between like cases. The others' mean misses were: HISS 0.36 eV (17%), r²SCAN 0.39 eV (18%). At the Si and Ge of a channel, its barriers counted from H₂ in the gas were on average 0.33 eV too low (21%), and its energies to free an H atom 0.48 eV too high (18%). Some of the measured barriers count from H₂ dissolved in the oxide, which could move that first error by 0.1 eV (6%) either way. Those are all in Si, SiGe, SiC or SiO₂, and no other material's, passivant's or step's energy was checked. r²SCAN's anharmonic X–H stretches were on average 2.6% from 12 measured ones, some of them on free surfaces. That failed our check, as it did no better between like cases than predicting no change. Against 10 measured levels of dangling bonds at Si and SiC under SiO₂, HSE06 was 0.58 eV off on average (28% of the gap). That failed our check, as it did no better between like cases than predicting no change. On Si its +1/0 levels were on average 0.31 eV too low (28%), and its 0/−1 levels 0.13 eV too high (12%). On SiC those of a C adatom over a second-layer C, which may not be the measured centre, were 2.01 eV too high (62%). On the hollow site, which was tried afterwards, its +1/0 level was 0.43 eV too low (13%), and its 0/−1 level 0.92 eV too high (28%). Against 46 measured levels of main-group defects in bulk crystals, placed in the middle of such stacks' channels, HSE06 gave a value for 43, and was 0.13 eV off on average (7% of the gap). That missed our marks, but beat predicting no change between like cases. Against 24 measured levels of transition metals placed likewise, HSE06 was 0.18 eV off on average (13% of the gap). That passed our check. Against 9 measured levels in insulators, which are less surely assigned, HSE06 gave a value for 7, and was 0.54 eV off on average (8% of the insulator's calculated gap), mostly too low. That missed our marks, but beat predicting no change between like cases. Against 36 measured valence offsets at insulators, HSE06 was 0.73 eV off on average (36% of their size), mostly too low. That missed our marks, but beat predicting no change between like cases. HSE06's isotropic hyperfine couplings were a median of 22% from 9 measured ones. That missed our marks, but beat predicting no change between like cases. For Si₃N₄ on the polar faces of GaN, the HSE06 barrier for holes from amorphous Si₃N₄ into GaN, at its (0001) face, is 0.10 eV (23%) over the median of 4 laboratories' measurements, which span 1.6 eV. For Si₃N₄ on the polar faces of GaN, the HSE06 barrier for holes from GaN into amorphous Si₃N₄, at its (000-1) face, is 0.51 eV (11% of the latter layer's calculated gap) under the median of 2 laboratories' measurements. At the nitride's K centre (a dangling bond on Si with three N behind it), HSE06 had the neutral's spin on that Si, as measured, at 6 of 6 sites, and the measured negative U at 2 of 6 sites (with no value at 1). The mean of its two levels was 1.22 eV too low (27% of the gap). This is no independent check. "], "members": [{"member": "at a depth of 1.2 Å (N253, which was bonded to two Si and one Ga)", "note": "At mid-gap HSE06 has the charge +1 when bare, and +2 with the passivant.", "HSE06": -4.73, "HISS": -5.07, "r²SCAN": -4.66}, {"member": "at a depth of 1.5 Å (N240, which was bonded to two Si and one Ga)", "note": "At mid-gap HSE06 has the charge +1 when bare, and 0 with the passivant. Bare: In charge 0 the atoms ended in different forms in HSE06 and r²SCAN, so part of their difference is one of structure. Bare: In HSE06's charge +1, 0 and −1 one of the stack's own H atoms has left its bond (N153–H154), which makes another defect. Its energy and levels include that reaction. With the passivant: In HSE06's charge +2 and +1 one of the stack's own H atoms has left its bond (N153–H154), which makes another defect. Its energy and levels include that reaction.", "HSE06": -3.99, "HISS": -4.31, "r²SCAN": -4.33}, {"member": "at a depth of 3.4 Å (N262, which was bonded to three Si)", "note": "At mid-gap HSE06 has the charge +1 when bare, and +2 with the passivant.", "HSE06": -4.45, "HISS": -4.91, "r²SCAN": -4.41}, {"member": "at a depth of 5.1 Å (N267, which was bonded to three Si)", "note": "At mid-gap HSE06 has the charge +1 when bare, and 0 with the passivant. Bare: In HSE06 these atoms have left their sites in the clean stack, by up to 2.0 Å: in charge +3, +2, +1 and −1, Si213; in charge 0, Si205 and Si213. The energies and levels of such a charge include that rearrangement. Bare: In HSE06's charge +3 the defect's rebonding has left Si227 short of a bond, about 4 Å away and 4.2 Å into the amorphous Si₃N₄ from interface 2, the N face, (000-1), of GaN under Si₃N₄. A carrier on such an atom counts as staying at the defect, but the place given and the model of the images don't follow it there. With the passivant: In HSE06 these atoms have left their sites in the clean stack, by up to 5.8 Å: in charge +2, F293 and Si205; in charge +1, Si213; in charge 0 and −1, F293 and Si213; in charge −2, F293, Si205 and Si213. The energies and levels of such a charge include that rearrangement. With the passivant: In HSE06's charge +2, +1, 0, −1 and −2 the stack has rebonded well beyond the defect, and an atom over 5 Å away has moved by over 1 Å. Its energy and levels include that rearrangement. With the passivant: In HSE06's charge −1 and −2 the F has bonded to Si216, 5.8 Å from the vacant site, and the vacancy keeps its own dangling bond on Si213. Those charges' energies and levels are those of the open vacancy with a fluoride beside it.", "HSE06": -4.15, "HISS": -4.56, "r²SCAN": -4.38}], "agreement": {"margin": 0.05, "all methods": {"on_each_member's_sign": {"agree": 4, "disagree": 0}, "on_each_pair's_order": {"agree": 4, "disagree": 0, "too_close_to_tell": 2}}, "HISS against HSE06": {"on_each_member's_sign": {"agree": 4, "disagree": 0}, "on_each_pair's_order": {"agree": 6, "disagree": 0}, "mean_difference": -0.382, "mean_absolute_difference_as_percent_of_the_mean_size": 8.8, "mean_absolute_difference_in_changes_between_members_as_percent_of_their_mean_size": 19.4}, "r²SCAN against HSE06": {"on_each_member's_sign": {"agree": 4, "disagree": 0}, "on_each_pair's_order": {"agree": 4, "disagree": 0, "too_close_to_tell": 2}, "mean_difference": -0.115, "mean_absolute_difference_as_percent_of_the_mean_size": 3.9, "mean_absolute_difference_in_changes_between_members_as_percent_of_their_mean_size": 59.5}}}, {"quantity": "the level +2/+1 with the passivant, in eV over the valence edge of GaN", "methods_and_checks": ["Plane-wave PAW DFT, with waves that fade out about a cutoff of 510 eV and end at 561, the one k-point (¼, ¼, ¼) and 0.01 eV of Gaussian smearing. The meta-GGA r²SCAN and the screened hybrid HSE06 each relaxed all the atoms, at a fixed lattice. The learned potential PET-MAD proposed the forms. Each defect is in its lowest held charge, and a group such as OH is whole unless a note says otherwise. A layer's band edges are calculated apart, in the same functional on a k-mesh, and lined up by the potential at its inner atoms. They are the bulk material's, and lack a thin layer's confinement, though a monolayer's are those of the lone sheet. A crystal's have r²SCAN's shift from spin–orbit coupling, which nothing else has, and a glass's lie in the tails of its bands. Against 10 measured activation energies of H₂'s reaction with dangling bonds and of the H's loss, with zero-point terms, HSE06 was 0.35 eV off on average (16% of their size). That missed our marks, but beat predicting no change between like cases. The others' mean misses were: HISS 0.36 eV (17%), r²SCAN 0.39 eV (18%). At the Si and Ge of a channel, its barriers counted from H₂ in the gas were on average 0.33 eV too low (21%), and its energies to free an H atom 0.48 eV too high (18%). Some of the measured barriers count from H₂ dissolved in the oxide, which could move that first error by 0.1 eV (6%) either way. Those are all in Si, SiGe, SiC or SiO₂, and no other material's, passivant's or step's energy was checked. r²SCAN's anharmonic X–H stretches were on average 2.6% from 12 measured ones, some of them on free surfaces. That failed our check, as it did no better between like cases than predicting no change. Against 10 measured levels of dangling bonds at Si and SiC under SiO₂, HSE06 was 0.58 eV off on average (28% of the gap). That failed our check, as it did no better between like cases than predicting no change. On Si its +1/0 levels were on average 0.31 eV too low (28%), and its 0/−1 levels 0.13 eV too high (12%). On SiC those of a C adatom over a second-layer C, which may not be the measured centre, were 2.01 eV too high (62%). On the hollow site, which was tried afterwards, its +1/0 level was 0.43 eV too low (13%), and its 0/−1 level 0.92 eV too high (28%). Against 46 measured levels of main-group defects in bulk crystals, placed in the middle of such stacks' channels, HSE06 gave a value for 43, and was 0.13 eV off on average (7% of the gap). That missed our marks, but beat predicting no change between like cases. Against 24 measured levels of transition metals placed likewise, HSE06 was 0.18 eV off on average (13% of the gap). That passed our check. Against 9 measured levels in insulators, which are less surely assigned, HSE06 gave a value for 7, and was 0.54 eV off on average (8% of the insulator's calculated gap), mostly too low. That missed our marks, but beat predicting no change between like cases. Against 36 measured valence offsets at insulators, HSE06 was 0.73 eV off on average (36% of their size), mostly too low. That missed our marks, but beat predicting no change between like cases. HSE06's isotropic hyperfine couplings were a median of 22% from 9 measured ones. That missed our marks, but beat predicting no change between like cases. For Si₃N₄ on the polar faces of GaN, the HSE06 barrier for holes from amorphous Si₃N₄ into GaN, at its (0001) face, is 0.10 eV (23%) over the median of 4 laboratories' measurements, which span 1.6 eV. For Si₃N₄ on the polar faces of GaN, the HSE06 barrier for holes from GaN into amorphous Si₃N₄, at its (000-1) face, is 0.51 eV (11% of the latter layer's calculated gap) under the median of 2 laboratories' measurements. At the nitride's K centre (a dangling bond on Si with three N behind it), HSE06 had the neutral's spin on that Si, as measured, at 6 of 6 sites, and the measured negative U at 2 of 6 sites (with no value at 1). The mean of its two levels was 1.22 eV too low (27% of the gap). This is no independent check. "], "members": [{"member": "at a depth of 1.2 Å (N253, which was bonded to two Si and one Ga)", "note": "In HSE06 these two charges are never the lowest together.", "HSE06": 2.61, "HISS": 2.92, "TASK": 2.38, "r²SCAN": 1.96}, {"member": "at a depth of 1.5 Å (N240, which was bonded to two Si and one Ga)", "note": "In HSE06 these two charges are never the lowest together. Bare: In charge 0 the atoms ended in different forms in HSE06 and r²SCAN, so part of their difference is one of structure. Bare: In HSE06's charge +1, 0 and −1 one of the stack's own H atoms has left its bond (N153–H154), which makes another defect. Its energy and levels include that reaction. With the passivant: In HSE06's charge +2 and +1 one of the stack's own H atoms has left its bond (N153–H154), which makes another defect. Its energy and levels include that reaction.", "HSE06": 2.07, "HISS": 2.57, "TASK": 1.66}, {"member": "at a depth of 5.1 Å (N267, which was bonded to three Si)", "note": "In HSE06 these two charges are never the lowest together. Bare: In HSE06 these atoms have left their sites in the clean stack, by up to 2.0 Å: in charge +3, +2, +1 and −1, Si213; in charge 0, Si205 and Si213. The energies and levels of such a charge include that rearrangement. Bare: In HSE06's charge +3 the defect's rebonding has left Si227 short of a bond, about 4 Å away and 4.2 Å into the amorphous Si₃N₄ from interface 2, the N face, (000-1), of GaN under Si₃N₄. A carrier on such an atom counts as staying at the defect, but the place given and the model of the images don't follow it there. With the passivant: In HSE06 these atoms have left their sites in the clean stack, by up to 5.8 Å: in charge +2, F293 and Si205; in charge +1, Si213; in charge 0 and −1, F293 and Si213; in charge −2, F293, Si205 and Si213. The energies and levels of such a charge include that rearrangement. With the passivant: In HSE06's charge +2, +1, 0, −1 and −2 the stack has rebonded well beyond the defect, and an atom over 5 Å away has moved by over 1 Å. Its energy and levels include that rearrangement. With the passivant: In HSE06's charge −1 and −2 the F has bonded to Si216, 5.8 Å from the vacant site, and the vacancy keeps its own dangling bond on Si213. Those charges' energies and levels are those of the open vacancy with a fluoride beside it."}]}, {"quantity": "the level +2/0 with the passivant, in eV over the valence edge of GaN", "methods_and_checks": ["Plane-wave PAW DFT, with waves that fade out about a cutoff of 510 eV and end at 561, the one k-point (¼, ¼, ¼) and 0.01 eV of Gaussian smearing. The meta-GGA r²SCAN and the screened hybrid HSE06 each relaxed all the atoms, at a fixed lattice. The learned potential PET-MAD proposed the forms. Each defect is in its lowest held charge, and a group such as OH is whole unless a note says otherwise. A layer's band edges are calculated apart, in the same functional on a k-mesh, and lined up by the potential at its inner atoms. They are the bulk material's, and lack a thin layer's confinement, though a monolayer's are those of the lone sheet. A crystal's have r²SCAN's shift from spin–orbit coupling, which nothing else has, and a glass's lie in the tails of its bands. Against 10 measured activation energies of H₂'s reaction with dangling bonds and of the H's loss, with zero-point terms, HSE06 was 0.35 eV off on average (16% of their size). That missed our marks, but beat predicting no change between like cases. The others' mean misses were: HISS 0.36 eV (17%), r²SCAN 0.39 eV (18%). At the Si and Ge of a channel, its barriers counted from H₂ in the gas were on average 0.33 eV too low (21%), and its energies to free an H atom 0.48 eV too high (18%). Some of the measured barriers count from H₂ dissolved in the oxide, which could move that first error by 0.1 eV (6%) either way. Those are all in Si, SiGe, SiC or SiO₂, and no other material's, passivant's or step's energy was checked. r²SCAN's anharmonic X–H stretches were on average 2.6% from 12 measured ones, some of them on free surfaces. That failed our check, as it did no better between like cases than predicting no change. Against 10 measured levels of dangling bonds at Si and SiC under SiO₂, HSE06 was 0.58 eV off on average (28% of the gap). That failed our check, as it did no better between like cases than predicting no change. On Si its +1/0 levels were on average 0.31 eV too low (28%), and its 0/−1 levels 0.13 eV too high (12%). On SiC those of a C adatom over a second-layer C, which may not be the measured centre, were 2.01 eV too high (62%). On the hollow site, which was tried afterwards, its +1/0 level was 0.43 eV too low (13%), and its 0/−1 level 0.92 eV too high (28%). Against 46 measured levels of main-group defects in bulk crystals, placed in the middle of such stacks' channels, HSE06 gave a value for 43, and was 0.13 eV off on average (7% of the gap). That missed our marks, but beat predicting no change between like cases. Against 24 measured levels of transition metals placed likewise, HSE06 was 0.18 eV off on average (13% of the gap). That passed our check. Against 9 measured levels in insulators, which are less surely assigned, HSE06 gave a value for 7, and was 0.54 eV off on average (8% of the insulator's calculated gap), mostly too low. That missed our marks, but beat predicting no change between like cases. Against 36 measured valence offsets at insulators, HSE06 was 0.73 eV off on average (36% of their size), mostly too low. That missed our marks, but beat predicting no change between like cases. HSE06's isotropic hyperfine couplings were a median of 22% from 9 measured ones. That missed our marks, but beat predicting no change between like cases. For Si₃N₄ on the polar faces of GaN, the HSE06 barrier for holes from amorphous Si₃N₄ into GaN, at its (0001) face, is 0.10 eV (23%) over the median of 4 laboratories' measurements, which span 1.6 eV. For Si₃N₄ on the polar faces of GaN, the HSE06 barrier for holes from GaN into amorphous Si₃N₄, at its (000-1) face, is 0.51 eV (11% of the latter layer's calculated gap) under the median of 2 laboratories' measurements. At the nitride's K centre (a dangling bond on Si with three N behind it), HSE06 had the neutral's spin on that Si, as measured, at 6 of 6 sites, and the measured negative U at 2 of 6 sites (with no value at 1). The mean of its two levels was 1.22 eV too low (27% of the gap). This is no independent check. "], "members": [{"member": "at a depth of 1.2 Å (N253, which was bonded to two Si and one Ga)", "HSE06": 2.31, "HISS": 2.76, "TASK": 1.98, "r²SCAN": 1.71}, {"member": "at a depth of 1.5 Å (N240, which was bonded to two Si and one Ga)", "note": "Bare: In charge 0 the atoms ended in different forms in HSE06 and r²SCAN, so part of their difference is one of structure. Bare: In HSE06's charge +1, 0 and −1 one of the stack's own H atoms has left its bond (N153–H154), which makes another defect. Its energy and levels include that reaction. With the passivant: In HSE06's charge +2 and +1 one of the stack's own H atoms has left its bond (N153–H154), which makes another defect. Its energy and levels include that reaction.", "HSE06": 1.54, "HISS": 1.97, "TASK": 1.1}, {"member": "at a depth of 3.4 Å (N262, which was bonded to three Si)", "HSE06": 2.06, "HISS": 2.52, "TASK": 1.85}, {"member": "at a depth of 5.1 Å (N267, which was bonded to three Si)", "note": "Bare: In HSE06 these atoms have left their sites in the clean stack, by up to 2.0 Å: in charge +3, +2, +1 and −1, Si213; in charge 0, Si205 and Si213. The energies and levels of such a charge include that rearrangement. Bare: In HSE06's charge +3 the defect's rebonding has left Si227 short of a bond, about 4 Å away and 4.2 Å into the amorphous Si₃N₄ from interface 2, the N face, (000-1), of GaN under Si₃N₄. A carrier on such an atom counts as staying at the defect, but the place given and the model of the images don't follow it there. With the passivant: In HSE06 these atoms have left their sites in the clean stack, by up to 5.8 Å: in charge +2, F293 and Si205; in charge +1, Si213; in charge 0 and −1, F293 and Si213; in charge −2, F293, Si205 and Si213. The energies and levels of such a charge include that rearrangement. With the passivant: In HSE06's charge +2, +1, 0, −1 and −2 the stack has rebonded well beyond the defect, and an atom over 5 Å away has moved by over 1 Å. Its energy and levels include that rearrangement. With the passivant: In HSE06's charge −1 and −2 the F has bonded to Si216, 5.8 Å from the vacant site, and the vacancy keeps its own dangling bond on Si213. Those charges' energies and levels are those of the open vacancy with a fluoride beside it."}]}, {"quantity": "the level +1/0 with the passivant, in eV over the valence edge of GaN", "methods_and_checks": ["Plane-wave PAW DFT, with waves that fade out about a cutoff of 510 eV and end at 561, the one k-point (¼, ¼, ¼) and 0.01 eV of Gaussian smearing. The meta-GGA r²SCAN and the screened hybrid HSE06 each relaxed all the atoms, at a fixed lattice. The learned potential PET-MAD proposed the forms. Each defect is in its lowest held charge, and a group such as OH is whole unless a note says otherwise. A layer's band edges are calculated apart, in the same functional on a k-mesh, and lined up by the potential at its inner atoms. They are the bulk material's, and lack a thin layer's confinement, though a monolayer's are those of the lone sheet. A crystal's have r²SCAN's shift from spin–orbit coupling, which nothing else has, and a glass's lie in the tails of its bands. Against 10 measured activation energies of H₂'s reaction with dangling bonds and of the H's loss, with zero-point terms, HSE06 was 0.35 eV off on average (16% of their size). That missed our marks, but beat predicting no change between like cases. The others' mean misses were: HISS 0.36 eV (17%), r²SCAN 0.39 eV (18%). At the Si and Ge of a channel, its barriers counted from H₂ in the gas were on average 0.33 eV too low (21%), and its energies to free an H atom 0.48 eV too high (18%). Some of the measured barriers count from H₂ dissolved in the oxide, which could move that first error by 0.1 eV (6%) either way. Those are all in Si, SiGe, SiC or SiO₂, and no other material's, passivant's or step's energy was checked. r²SCAN's anharmonic X–H stretches were on average 2.6% from 12 measured ones, some of them on free surfaces. That failed our check, as it did no better between like cases than predicting no change. Against 10 measured levels of dangling bonds at Si and SiC under SiO₂, HSE06 was 0.58 eV off on average (28% of the gap). That failed our check, as it did no better between like cases than predicting no change. On Si its +1/0 levels were on average 0.31 eV too low (28%), and its 0/−1 levels 0.13 eV too high (12%). On SiC those of a C adatom over a second-layer C, which may not be the measured centre, were 2.01 eV too high (62%). On the hollow site, which was tried afterwards, its +1/0 level was 0.43 eV too low (13%), and its 0/−1 level 0.92 eV too high (28%). Against 46 measured levels of main-group defects in bulk crystals, placed in the middle of such stacks' channels, HSE06 gave a value for 43, and was 0.13 eV off on average (7% of the gap). That missed our marks, but beat predicting no change between like cases. Against 24 measured levels of transition metals placed likewise, HSE06 was 0.18 eV off on average (13% of the gap). That passed our check. Against 9 measured levels in insulators, which are less surely assigned, HSE06 gave a value for 7, and was 0.54 eV off on average (8% of the insulator's calculated gap), mostly too low. That missed our marks, but beat predicting no change between like cases. Against 36 measured valence offsets at insulators, HSE06 was 0.73 eV off on average (36% of their size), mostly too low. That missed our marks, but beat predicting no change between like cases. HSE06's isotropic hyperfine couplings were a median of 22% from 9 measured ones. That missed our marks, but beat predicting no change between like cases. For Si₃N₄ on the polar faces of GaN, the HSE06 barrier for holes from amorphous Si₃N₄ into GaN, at its (0001) face, is 0.10 eV (23%) over the median of 4 laboratories' measurements, which span 1.6 eV. For Si₃N₄ on the polar faces of GaN, the HSE06 barrier for holes from GaN into amorphous Si₃N₄, at its (000-1) face, is 0.51 eV (11% of the latter layer's calculated gap) under the median of 2 laboratories' measurements. At the nitride's K centre (a dangling bond on Si with three N behind it), HSE06 had the neutral's spin on that Si, as measured, at 6 of 6 sites, and the measured negative U at 2 of 6 sites (with no value at 1). The mean of its two levels was 1.22 eV too low (27% of the gap). This is no independent check. "], "members": [{"member": "at a depth of 1.2 Å (N253, which was bonded to two Si and one Ga)", "note": "In HSE06 these two charges are never the lowest together.", "HSE06": 2.01, "HISS": 2.59, "TASK": 1.59, "r²SCAN": 1.46}, {"member": "at a depth of 1.5 Å (N240, which was bonded to two Si and one Ga)", "note": "In HSE06 these two charges are never the lowest together. Bare: In charge 0 the atoms ended in different forms in HSE06 and r²SCAN, so part of their difference is one of structure. Bare: In HSE06's charge +1, 0 and −1 one of the stack's own H atoms has left its bond (N153–H154), which makes another defect. Its energy and levels include that reaction. With the passivant: In HSE06's charge +2 and +1 one of the stack's own H atoms has left its bond (N153–H154), which makes another defect. Its energy and levels include that reaction.", "HSE06": 1.01, "HISS": 1.37, "TASK": 0.53, "r²SCAN": 0.54}, {"member": "at a depth of 5.1 Å (N267, which was bonded to three Si)", "note": "In HSE06 these two charges are never the lowest together. Bare: In HSE06 these atoms have left their sites in the clean stack, by up to 2.0 Å: in charge +3, +2, +1 and −1, Si213; in charge 0, Si205 and Si213. The energies and levels of such a charge include that rearrangement. Bare: In HSE06's charge +3 the defect's rebonding has left Si227 short of a bond, about 4 Å away and 4.2 Å into the amorphous Si₃N₄ from interface 2, the N face, (000-1), of GaN under Si₃N₄. A carrier on such an atom counts as staying at the defect, but the place given and the model of the images don't follow it there. With the passivant: In HSE06 these atoms have left their sites in the clean stack, by up to 5.8 Å: in charge +2, F293 and Si205; in charge +1, Si213; in charge 0 and −1, F293 and Si213; in charge −2, F293, Si205 and Si213. The energies and levels of such a charge include that rearrangement. With the passivant: In HSE06's charge +2, +1, 0, −1 and −2 the stack has rebonded well beyond the defect, and an atom over 5 Å away has moved by over 1 Å. Its energy and levels include that rearrangement. With the passivant: In HSE06's charge −1 and −2 the F has bonded to Si216, 5.8 Å from the vacant site, and the vacancy keeps its own dangling bond on Si213. Those charges' energies and levels are those of the open vacancy with a fluoride beside it.", "r²SCAN": 0.5}]}]}